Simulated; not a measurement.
{"formula": "Na2MgPaSe4", "space_group": "P2/m", "property": "relaxed structure and formation energy", "method": {"name": "r²SCAN+rVV10", "program": "dft", "known_error": "On compounds of Pa to Cm in our tests, with or without rVV10, it missed over 50 measured formation enthalpies by 0.07 to 0.08 eV per atom and 147 volumes by 2.2% on average. Its competing phases and elements may have used any of our builds. Put on one zero, their energies agreed within 0.13 meV per atom in nine of ten, but about one magnetic run in fifty ended in another state."}, "notes": ["A learned potential took the relaxation's first steps, and DFT finished it. No distortion of lower symmetry was looked for, except any that an order of spins or orbitals brings, so the crystal may be unstable against one.", "In our tests the cohesive energies of Th to Cm missed by up to 1 eV per atom.", "A label such as Na1 counts that element's sites, in the structure's order.", "The formation energy is relative to bcc Na, hcp Mg, tetragonal Pa and trigonal Se.", "A partly filled 5f shell has several states in r²SCAN, and a calculation can end in one that is up to 0.1 eV per atom above the lowest, with another gap and another ranking of the magnetic orders.", "The moments on protactinium are the spins alone, without the orbital moment, which opposes the spin and is usually as large or larger. The real moments on protactinium, and their order, may be quite different, or they may vanish.", "Protactinium has no stable isotope, so this crystal is radioactive.", "Its gap is called direct or indirect in the zone of the magnetic cell, which is twice as large as the crystal's primitive cell and folds its bands. r²SCAN puts the filled 5f levels of protactinium too high and the empty ones too low, so the real gap may be much wider than r²SCAN's.", "r²SCAN+rVV10 can choose the wrong magnetic order, or give one to a crystal that really has none."], "values": {"formation_energy_eV_per_atom": -1.532, "cohesive_energy_eV_per_atom": 4.25, "band_gap_eV": 0.71, "gap_is_direct": false, "least_direct_gap_eV": 0.73, "density_g_per_cm3": 5.2, "volume_Å3_per_atom": 24.63, "magnetic_order": "antiferromagnetic", "kind_of_order_is_decided_in_this_method": true, "net_moment_μB_per_formula_unit": 0.0, "dimensions_of_bonding": 3, "is_polar": false, "nearest_neighbours_Å": {"Mg–Se": 2.8, "Pa–Se": 2.83, "Na–Se": 2.97}, "neighbours": {"Na1": "6 Se at 2.97 Å [NaSe₆ octahedron, angles 84 to 96°]", "Na2": "6 Se (2 at 2.98 and 4 at 3.05 Å) [NaSe₆ octahedron, angles 85 to 95°]", "Mg": "6 Se (4 at 2.80 and 2 at 2.81 Å) [MgSe₆ octahedron, angles 85 to 95°]", "Pa": "6 Se (2 at 2.83 and 4 at 2.88 Å) [PaSe₆ octahedron]", "Se1": "2 Mg at 2.80 Å, 1 Pa at 2.83 Å and 3 Na (1 at 2.97 and 2 at 3.05 Å)", "Se2": "1 Mg at 2.81 Å, 2 Pa at 2.88 Å and 3 Na (2 at 2.97 and 1 at 2.98 Å)"}}, "structure": {"cell": {"a": 6.959, "b": 4.122, "c": 7.263, "beta": 108.94}, "sites": [["Na", "1a", 0, 0, 0], ["Na", "1e", 0.5, 0.5, 0], ["Mg", "1f", 0, 0.5, 0.5], ["Pa", "1g", 0.5, 0, 0.5], ["Se", "2m", 0.2347, 0, 0.7234], ["Se", "2n", 0.2502, 0.5, 0.2644]], "relaxed_in": "r²SCAN+rVV10", "before_relaxation": {"source": "a calculated one from the Alexandria database", "space_group": "P2/m", "cell": {"a": 7.027, "b": 4.1, "c": 7.41, "beta": 108.66}, "sites": [["Na", "1a", 0, 0, 0], ["Na", "1e", 0.5, 0.5, 0], ["Mg", "1f", 0, 0.5, 0.5], ["Pa", "1g", 0.5, 0, 0.5], ["Se", "2m", 0.2348, 0, 0.719], ["Se", "2n", 0.2528, 0.5, 0.2671]]}}, "notes_on_the_results": {"notes": ["Through its 6 Se, Na1 shares edges with 6 Na, 4 Mg and 2 Pa, and corners with 6 Pa. Through its 6 Se, Na2 shares edges with 6 Na, 2 Mg and 4 Pa, and corners with 6 Mg. Through its 6 Se, Mg shares edges with 6 Na, 2 Mg and 4 Pa, and corners with 6 Na. Through its 6 Se, Pa shares edges with 6 Na, 4 Mg and 2 Pa, and corners with 6 Na.", "No energy above the hull was calculated in this method.", "The f electrons can settle in several states here, and a plain start needn't reach the lowest. So after a first relaxation and search of the magnetic orders, the DFT code searched for it, on coarse settings and with no symmetry imposed. The r²SCAN+rVV10 structure and order were then found again, starting from that search's orbitals. A lower state may still exist, as in a larger cell. Each search of the orbitals was also tried with a negligible U, of 10⁻⁶ eV, which can change where it ends. The crystal isn't compared with competing phases, since their orbitals weren't searched in that way. The ground state wasn't run with spin–orbit coupling, since such a run can't be started from chosen orbitals here."]}, "run_times": {"relaxation_and_ground_state": ["The learned potential PET-MAD, first guess at the structure, which DFT may not use (8 atoms): 14 s on 4 vCPUs (AMD EPYC).", "r²SCAN+rVV10 single point, 2 runs (8 atoms): 21 s (240 k-points, light settings) and 24 s (50 k-points, spin-polarised) on 4 vCPUs (Intel Xeon).", "r²SCAN+rVV10 single point, 17 runs (spin-polarised): from 7 s (8 atoms, 240 k-points, light settings) to 75 s (16 atoms, 216 k-points) on 16 vCPUs, summing to 7.0 min.", "r²SCAN+rVV10 relaxation (8 atoms, 200 k-points, spin-polarised, 5 steps): 22 s on 16 vCPUs (Intel Xeon).", "r²SCAN+rVV10 single point (32 atoms, 60 k-points, spin-polarised, light settings): 4.8 min on 16 vCPUs (Intel Xeon).", "r²SCAN+rVV10 single point (8 atoms, 96 k-points, spin-polarised): 29 s on 8 vCPUs (Intel Xeon).", "r²SCAN+rVV10 single point, 18 runs: from 29 s (8 atoms, 96 k-points, light settings) to 15 min (16 atoms, 120 k-points, spin-polarised) on 4 vCPUs (Intel Xeon), summing to 91 min.", "r²SCAN+rVV10 search for the lowest filling of the orbitals, 2 runs (8 atoms, 12 k-points, spin-polarised, light settings): 22 to 41 s each on 8 vCPUs (Intel Xeon).", "r²SCAN+rVV10 search for the lowest filling of the orbitals, 4 runs (spin-polarised, light settings): from 86 s (8 atoms, 18 k-points) to 5.3 min (16 atoms, 8 k-points) on 4 vCPUs (Intel Xeon), summing to 12 min.", "r²SCAN+rVV10 relaxation (8 atoms, 96 k-points, spin-polarised, 11 steps): 11 min on 4 vCPUs (Intel Xeon).", "r²SCAN+rVV10 single point with band energies (16 atoms, 120 k-points, bands at 185 k-points, spin-polarised): 6.8 min on 16 vCPUs (Intel Xeon).", "r²SCAN+rVV10 single point with band energies, 2 runs (16 atoms, 120 k-points, spin-polarised): 16 min (bands at 52 k-points) and 29 min (bands at 29 k-points) on 4 vCPUs (Intel Xeon).", "Together these used 16 vCPU-hours."]}}